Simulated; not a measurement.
{"formula": "La4YAu5", "space_group": "P4/mmm", "property": "electric field gradients and quadrupole couplings", "method": {"name": "r²SCAN", "program": "dft", "known_error": "In our tests on 74 crystals, 83 quadrupole couplings of various elements lay typically 10% from the measured ones, and within 25% four times in five, though small ones can be far off."}, "notes": ["Spin–orbit coupling is left out, which can move the gradients at and beside Au. In our tests it moved some heavy elements' by next to nothing, and Bi's in Bi₂Se₃ by over half."], "caution": "Some of these results are doubtful; see the notes after them.", "structure": {"cell": {"a": 3.728, "c": 18.734}, "sites": [["La", "2g", 0, 0, 0.1944], ["La", "2g", 0, 0, 0.3982], ["Y", "1a", 0, 0, 0], ["Au", "1d", 0.5, 0.5, 0.5], ["Au", "2h", 0.5, 0.5, 0.0869], ["Au", "2h", 0.5, 0.5, 0.2967]], "relaxed_in": "r²SCAN", "starting_structure": "a calculated one from the Alexandria database"}, "values": {"sites": null}, "ground_state": {"method": "r²SCAN", "program": "dft", "energy_above_hull_meV_per_atom": 65, "magnetic_order": "none"}, "notes_on_the_results": {"notes": ["The gradients are for atoms at rest. Vzz is the tensor's principal value of largest size, in 10²¹ V/m², and η its asymmetry. C_Q is the size of eQVzz/h, for ¹⁹⁷Au, which has spin 3/2 and Q = +547 mb (Stone, IAEA, INDC(NDS)-0833, 2021). A site's number counts its element's sites in the structure's order. None is given as a value, since a gradient at Au didn't settle.", "The gradient at Au1 didn't settle, since its Vzz of about −1.06 changes by 0.30 on a coarser mesh of k-points.", "At Au2, Vzz = −3.48 along c (towards a neighbouring Au) and η = 0, so ¹⁹⁷Au has C_Q = 46.0 MHz and its NQR line at 23.0 MHz. A coarser mesh of k-points changes it by 7%.", "The gradient at Au3 didn't settle, since its Vzz of about +0.56 changes by 0.37 on a coarser mesh of k-points.", "By Löwdin's projections, Au2's d orbitals hold 9.60 electrons, and dxy + dx²−y² − (dxz + dyz)/2 − dz² is 0.00, with z along the axis of Vzz. These counts move charge from anions to cations, so they compare only between sites with like neighbours, and to about 0.03 electron. A positive imbalance makes Vzz more positive, but uneven p orbitals, which aren't counted, often outweigh it.", "Vzz at other sites: La1 −2.78, La2 −1.41, Y +3.27.", "At another element's site that isn't called unsure, a coarser mesh of k-points may change the gradient by up to a quarter, or by 0.04 × 10²¹ V/m² where it is small."]}, "run_times": {"this_property": ["r²SCAN single point with electric field gradients, 2 runs (10 atoms, 800 eV cutoff): 72 s (864 k-points) and 1.9 min (1,452 k-points) on 16 vCPUs (AMD EPYC).", "r²SCAN single point (10 atoms, 507 k-points): 42 s on 4 vCPUs (AMD EPYC).", "Together these used 52 vCPU-minutes."]}}